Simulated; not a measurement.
{"formula": "MgTaNbO6", "space_group": "P-31c", "property": "Bader charges", "method": {"name": "r²SCAN, with Bader's analysis of the density", "program": "our DFT code", "known_error": "In our tests on over 100 crystals, our DFT code's and VASP's mean charges of an element differed by 0.01 e in the median, and by about 0.3 e at most, in perchlorates, where our DFT code's match a calculation with all the electrons."}, "notes": ["A Bader charge is not an oxidation state: in a salt it's usually smaller, and in an alloy it also counts how the atoms share the space.", "Our own script averages the atoms' charges, and gives any maximum of the density on a bond between two like atoms of a non-metal or metalloid to those atoms.", "The values leave out spin–orbit coupling.", "The remaining notes are on the crystal's structure and ground state.", "In a wide-gap oxide of Ti, V, Nb, Ta, Mo or W, the gap in r²SCAN is typically 0 to 15% below the measured edge of absorption, by our tests."], "caution": "The crystal's structure or ground state is in some doubt; see the notes after the results.", "values": {"mean_charges_e": {"Mg": 1.79, "Ta": 2.99, "Nb": 2.86, "O": -1.27}, "mean_basin_volumes_Å3": {"Mg": 5.2, "Ta": 8.9, "Nb": 8.8, "O": 13.6}}, "structure": {"cell": {"a": 5.186, "c": 8.999}, "sites": [["Mg", "2b", 0, 0, 0], ["Ta", "2c", "1/3", "2/3", 0.25], ["Nb", "2d", "2/3", "1/3", 0.25], ["O", "12i", 0.0005, 0.3507, 0.1332]], "relaxed_in": "r²SCAN", "starting_structure": "a calculated one from the Alexandria database"}, "ground_state": {"method": "r²SCAN", "program": "our DFT code", "energy_above_hull_meV_per_atom": 99, "magnetic_order": "none"}, "notes_on_the_results": {"notes": ["The remaining notes are on the crystal's structure and ground state.", "Another structure of this formula, one built by analogy with a form of MnTaNbO₆, in space group P2_12_12, lies 99 meV per atom below the crystal."]}, "run_times": {"this_property": ["Our DFT code, r²SCAN single point with Bader charges (18 atoms, 245 k-points): 18 s on 4 vCPUs (AMD EPYC)."]}}